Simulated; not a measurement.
{"formula": "LaPd2GeSi", "space_group": "I4mm", "property": "orbital make-up of the electronic states", "method": {"name": "r²SCAN, with Löwdin's projections of the states", "program": "our DFT code", "known_error": "In our tests on 61 crystals, our DFT code and VASP agreed within 0.05 eV on a centre and 1 point on a share nine times in ten, but another choice of orbitals often changes a share by 10 to 60% of itself, and typically moves a centre by 0.1 eV, or by 0.3 for an early metal's d and 0.7 for a metal's p."}, "notes": ["Our DFT code projects the states on free atoms' orbitals, made orthogonal by Löwdin's method, and our own script averages over energy, so counts and shares are approximate.", "A shell's centre is the mean energy of the middle 80% of its filled states, over all its element's atoms, and its marks are the means around their 10% and 90% points. Its count includes its share of the bonds, so a formally empty shell has one too.", "Energies are from the Fermi level, and states are counted down to −12 eV, or −17 for La 5d, Ge 4s, Ge 4p and Si 3p. A shell may have gaps between its marks, so its centre is a mean and needn't be a level. Weight in a distant band can pull a mark far out, and the centre too.", "Densities of states are of both spins, and are converged to about 5%, except beside narrow peaks and in dips. Those at the Fermi level are averaged over about 0.1 eV, so beside a steep edge they take in its tail.", "The rest of the states lies in shells that aren't named, such as most elements' outer s, or in no orbital, as between the atoms. Most metals' empty p shells aren't projected on, so their neighbours' counts and shares take in part of that weight.", "The d shell of La is wide enough to take in part of the neighbours' states, so its weight in the filled states and at the Fermi level can be too high.", "The f shell of La is empty in the free atom, so its count is mixed in from other states, and its weight in the filled states and at the Fermi level depends much on the projection."], "values": {"filled_shells": {"La 5d": {"electrons_per_atom": 2.1, "centre_eV": -2.48, "lower_mark_eV": -7.7, "upper_mark_eV": -0.3}, "La 4f": {"electrons_per_atom": 0.2, "centre_eV": -2.19, "lower_mark_eV": -5.5, "upper_mark_eV": -0.2}, "Pd 4d": {"electrons_per_atom": 9.2, "centre_eV": -3.49, "lower_mark_eV": -5.0, "upper_mark_eV": -1.7}, "Ge 4s": {"electrons_per_atom": 1.3, "centre_eV": -8.94, "lower_mark_eV": -10.1, "upper_mark_eV": -3.6}, "Ge 4p": {"electrons_per_atom": 2.9, "centre_eV": -3.06, "lower_mark_eV": -6.2, "upper_mark_eV": -0.5}, "Si 3p": {"electrons_per_atom": 2.8, "centre_eV": -3.28, "lower_mark_eV": -6.4, "upper_mark_eV": -0.5}}, "states_at_the_fermi_level_per_eV_per_atom": 0.5, "mean_states_per_eV_per_atom_in_ranges_from_the_fermi_level": {"−1.5 to 0 eV": 0.66, "−0.3 to 0 eV": 0.57, "0 to 0.3 eV": 0.41, "0 to 1.5 eV": 0.34}, "shares_at_the_fermi_level_percent": {"Pd 4d": 28, "La 5d": 28, "Ge 4p": 16, "Si 3p": 14, "La 4f": 3, "Ge 4s": 2, "the rest": 8}, "states_at_the_fermi_level_per_eV_per_atom_of_its_element": {"La 5d": 0.7, "La 4f": 0.075, "Pd 4d": 0.35, "Ge 4s": 0.049, "Ge 4p": 0.41, "Si 3p": 0.36}}, "structure": {"cell": {"a": 4.333, "c": 10.048}, "sites": [["La", "2a", 0, 0, 0], ["Pd", "4b", 0, 0.5, 0.2455], ["Ge", "2a", 0, 0, 0.3827], ["Si", "2a", 0, 0, 0.628]], "relaxed_in": "r²SCAN", "starting_structure": "a calculated one from the Open Quantum Materials Database"}, "ground_state": {"method": "r²SCAN", "program": "our DFT code", "energy_above_hull_meV_per_atom": 0, "magnetic_order": "none"}, "notes_on_the_results": {"notes": ["Within 1.5 eV of the Fermi level the density of states, per eV and atom and averaged over about 0.1 eV, is highest (1.01) at −0.40 eV. It stays above half of that from −0.88 to −0.03 eV. Within 1.5 eV of the Fermi level it is lowest (0.22) at the upper end of that range."]}, "run_times": {"this_property": ["Our DFT code, r²SCAN single point with density of states (5 atoms, 9×9×9 k-mesh, 17×17×17 k-mesh for the density of states): 57 s on 4 vCPUs (AMD EPYC)."]}}